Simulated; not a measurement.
{"formula": "Ni3Tl2S2", "space_group": "R-3m", "property": "surface energy and work function", "of": {"face": "(1 0 -1 1)", "termination": "half a plane of NiTl, with S at 1.03 Å beneath it as cut"}, "method": {"name": "r²SCAN on a slab", "program": "dft", "known_error": "In our r²SCAN tests on four faces of Fe and Ni, work functions were 0.25 to 1.0 eV too low, and Fe's mean surface energy matched measurement; other magnets' are untested."}, "notes": ["The slab was started in the crystal's magnetic order, and no other was tried at the face.", "The surface stress is rough: in our test on one face of a metal, it went from 0.8 to 1.9 N/m with the mesh and the thickness.", "The cut leaves half of one plane on each side, and a face that ends in a whole plane can have very different values.", "The cut breaks 11.2 Ni–Tl (2.74 to 2.80 Å), 7.5 Ni–Ni (2.74 Å) and 3.7 Ni–S (2.15 Å) bonds per nm², besides 11.2 Tl–S (3.17 to 3.28 Å) contacts, for the two new faces together.", "The slab is bare and stoichiometric. A learned potential (PET-OMat) chose its cut and starting positions, from which r²SCAN relaxed it. A reconstruction may have been missed, and no other thickness was tried.", "The values leave out spin–orbit coupling."], "caution": "The crystal's structure or ground state is in some doubt; see the notes after the results.", "structure": {"cell": {"a": 5.487, "c": 13.879}, "sites": [["Ni", "9d", 0.5, 0, 0.5], ["Tl", "3a", 0, 0, 0], ["Tl", "3b", 0, 0, 0.5], ["S", "6c", 0, 0, 0.2719]], "relaxed_in": "r²SCAN", "starting_structure": "a calculated one from the Materials Project", "slab": {"atoms": 42, "thickness_A": 13.5, "surface_cell": {"a": 5.49, "b": 9.78, "gamma": 90.0}}}, "values": {"surface_energy_J_per_m2": 0.79, "work_function_eV": 4.56, "tensile_surface_stress_averaged_over_directions_N_per_m": 0.1, "outer_atoms_move_out_from_slab_middle_A": {"Ni": -0.55, "Tl": -0.11}}, "ground_state": {"method": "r²SCAN", "program": "dft", "energy_above_hull_meV_per_atom": 0, "magnetic_order": "ferromagnetic", "kind_of_order_is_decided_in_this_method": false}, "notes_on_the_results": {"notes": ["The remaining notes are on the crystal's structure and ground state.", "The magnetic order is undecided, since the lowest states are too close to rank with confidence. DFT often gives a metal weak moments that the real one lacks, so this one's may not be real."]}, "run_times": {"this_property": ["The learned potential PET-OMat, first guess at the structure, which DFT may not use (7 atoms): 10 s on 4 vCPUs (AMD EPYC).", "The learned potential PET-OMat, screening and relaxations of candidate slabs, 3 runs (at most 96 atoms): from 49 s (1 face) to 4.1 min (12 faces) on 16 vCPUs, summing to 5.8 min.", "r²SCAN relaxation in a fixed cell, 4 runs (spin-polarised, cell with vacuum, 5 steps): from 59 s (21 atoms, 49 k-points) to 4.2 min (42 atoms, 28 k-points) on 16 vCPUs, summing to 9.2 min.", "r²SCAN single point, 8 runs (spin-polarised): from 27 s (7 atoms, 1,500 k-points) to 6.9 min (42 atoms, 60 k-points, cell with vacuum) on 16 vCPUs (Intel Xeon), summing to 23 min.", "Together these used 10 vCPU-hours.", "These runs were for 4 cuts of its faces together."]}}